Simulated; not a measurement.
{"formula": "SrYPt2As2", "space_group": "P6_3/mmc", "property": "phonon-limited electrical resistivity", "method": {"name": "Harmonic phonons and their coupling to the electrons by linear response in r²SCAN, without spin–orbit coupling, and then the Boltzmann equation, whose result our own script scales to the converged plasma energy", "program": "dft", "known_error": "In our tests it gave 0.35 to 1.6 times the measured resistivities of 37 compounds, and typically 0.85 times."}, "notes": ["The mesh of phonons stands for a supercell 13 Å wide. The electrons' smearing of 0.4 eV, with which the phonons were calculated, can hide a weak charge-density wave. For the sums over the Fermi surface, the phonons and their coupling were interpolated onto a much denser mesh.", "The resistivity that is given without an axis is the inverse of the conductivity's mean over directions, the mean free path is a mean too, and the plasma energy a root mean square.", "Spin–orbit coupling is left out, which may matter with Pt.", "In our tests on 20 superconductors, λ in r²SCAN was typically 1.5 times the value inferred from experiment."], "caution": "Some of these results are doubtful; see the notes after them.", "values": {"resistivity_300K_microohm_cm": 32, "resistivity_by_axis_300K_microohm_cm": {"a": 22, "c": 270}, "resistivity_rise_300K_percent_per_K": 0.35, "resistivity_77K_microohm_cm": 6.4, "resistivity_of_8nm_wire_along_best_of_three_axes_300K_microohm_cm": 34, "current_weighted_mean_free_path_300K_nm": 6.7, "drude_lifetime_300K_fs": 10, "electronic_thermal_conductivity_by_wiedemann_franz_300K_W_per_m_K": 23, "plasma_energy_eV": 3.9, "plasma_energy_by_axis_eV": {"a": 4.7, "c": 1.4}, "root_mean_square_fermi_speed_1e6_m_per_s": 0.65, "states_of_both_spins_at_fermi_level_per_eV_per_atom": 0.3, "electron_phonon_coupling_lambda": 0.43, "transport_electron_phonon_coupling": 0.43, "phonon_energy_below_which_half_of_the_transport_coupling_lies_meV": 9.9, "phonon_energy_below_which_half_of_the_resistivity_at_77K_lies_meV": 9.5}, "structure": {"cell": {"a": 4.267, "c": 16.742}, "sites": [["Sr", "2b", 0, 0, 0.25], ["Y", "2a", 0, 0, 0], ["Pt", "4f", "1/3", "2/3", 0.1111], ["As", "4f", "1/3", "2/3", 0.6194]], "relaxed_in": "r²SCAN", "starting_structure": "a calculated one, made by putting other elements into a structure from the Materials Project or the Crystallography Open Database and relaxing it with the learned potential PET-OMat"}, "ground_state": {"method": "r²SCAN", "program": "dft", "energy_above_hull_meV_per_atom": 0, "magnetic_order": "none"}, "notes_on_the_results": {"notes": ["In μΩ cm, the resistivity is 1207 times the transport coupling, λ_tr, over the square of the plasma energy in eV, times 0.98 for how fully 300 K excites the phonons, and times 0.98 for the rest: the current favours the states that scatter least, and the bands change within kT of the Fermi level. The rise with temperature and the value at 77 K are by Ziman's formula, which at 77 K lay 10 to 80% above the full Boltzmann equation in our tests.", "The wire is a square one along a, the best of three directions at right angles, whose walls scatter every electron diffusely. Wires in other directions may differ: in our two tests on cubic metals, they gave up to 7% more in NiAl, and about twice as much in ReO₃.", "The mean free path isn't scaled to the converged plasma energy, and its convergence with the mesh for the Fermi surface wasn't checked. With an eighth of the points on the mesh for the Fermi surface, the resistivity comes out 1% lower, and the wire's differs by 1%. The full mesh's density of states is within 3% of the converged one. The phonons' own mesh wasn't refined. The phonons were calculated directly at none of the wavevectors that would double the primitive cell, so an instability there could be missed."]}, "run_times": {"this_property": ["r²SCAN single point, 2 runs (12 atoms): 18 s (54 k-points) and 22 s (432 k-points) on 4 vCPUs (Intel Xeon).", "r²SCAN relaxation (12 atoms, 243 k-points, 4 steps): 11 s on 16 vCPUs (Intel Xeon).", "r²SCAN DFPT electron–phonon coupling with its ground state, Boltzmann resistivity and Eliashberg equations (12 atoms, 243 k-points, 9-point q-mesh, 4,608-point fine k- and q-mesh): 35 min on 60 vCPUs (Intel Xeon).", "Together these used 36 vCPU-hours."]}}